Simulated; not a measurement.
{"material": "amorphous Si₉₅H₅ at 2.404 g/cm³", "family": "covalent amorphous films", "design": {"base": "Si", "second": "H", "second_percent": 5, "third": null, "third_percent": 0, "fourth": null, "fourth_percent": 0, "packing": 104}, "nominal_atomic_percent": {"H": 5.0, "Si": 95.0}, "method": "One cell of this glass, which learned potentials quenched from the melt and DFT then relaxed. One cell's values scatter about the glass's. Springs hindered gas molecules from forming while it was hot, and where there is Si they also hinder any O from bonding to C or H. The density is an input. So fast a quench leaves far more dangling bonds than a real film has, and the composition may really crystallise or unmix. VASP then calculated the cells in r²SCAN+rVV10 at one k-point, without spin. A cell counts as relaxed if no force is over 0.15 eV/Å. A learned potential proposes how the ions follow a strain or a field, and directions in which it slides are pinned. That can leave one cell's modulus a fifth too high. The moduli are Voigt's averages, an upper bound. Neighbours are counted within 0.4 Å of the sum of their covalent radii but not across four-membered rings, and their means are over the atoms other than hydrogen. The mean bond length averages each kind of bond's median, and leaves out bonds to hydrogen. The formation energy is from the elements' crystals and molecules, whose runs had their own cutoff and k-meshes, with no correction. The electrons' responses are plain r²SCAN's. The spectrum is of independent electrons on a finer mesh, with the empty bands raised by HSE06's shift. The index is at 633 nm, from ε∞ in a finite field, with that spectrum's dispersion. A defect's absorption can pull a cell's index below √ε∞.", "check_against_measurements": {"summary": "Against measurements on deposited films, at their measured densities, this method's mean error, and its root-mean-square error in a change, were: Young's modulus 15% high and 31% (9 cases, and 4 with no value); index 31% high and 76% (10 cases, and 7 with no value); dielectric constant κ 4% low and 23% (13 cases, and 1 with no value). Over amorphous materials of all sorts, they were 1% high and 2% for 50 bond lengths, and 1% high and 13% for 53 coordination numbers. The index did no better than predicting no change. No formation energy or thermal conductivity was compared.", "properties": {"Young's modulus": {"bar": "missed, with an error in a change of 31%, against a bar of 22% and 143% for predicting no change", "least_change_taken_as_resolved": "37%"}, "dielectric constant κ": {"bar": "missed, with an error in a change of 23%, against a bar of 15% and 40% for predicting no change", "least_change_taken_as_resolved": "27%"}, "mean bond length": {"bar": "missed, with an error in a change of 2.7% among films, against a bar of 2% and 22% for predicting no change", "least_change_taken_as_resolved": "4%"}, "mean coordination number": {"bar": "missed, with an error in a change of 13% (15% among films), against a bar of 10% and 69% for predicting no change", "least_change_taken_as_resolved": "17%"}}, "failed": {"refractive index": "an error in a change of 76%, against a bar of 3.5% and 18% for predicting no change"}}, "atoms_in_the_cell": {"H": 6, "Si": 99}, "density_g_per_cm3": 2.404, "youngs_modulus_gpa": 119.155, "mean_coordination": 4.0, "mean_bond_length_angstrom": 2.333, "formation_energy_ev_per_atom": 0.276, "pressure_gpa": 3.797, "bulk_modulus_gpa": 89.347, "shear_modulus_gpa": 46.627, "failures": [], "structure_from_the_learned_potential": {"cubic_cell_side_angstrom": 12.439, "positions_angstrom": {"H": [[9.292, 5.104, 12.245], [8.813, 6.662, 3.757], [3.556, 4.957, 2.269], [5.125, 6.412, 6.947], [2.947, 1.285, 8.422], [11.184, 12.351, 10.704]], "Si": [[5.032, 12.054, 6.82], [8.664, 8.549, 1.868], [2.368, 5.621, 1.638], [4.784, 9.717, 7.066], [4.13, 10.988, 0.179], [7.013, 10.494, 4.531], [5.585, 12.28, 4.556], [1.89, 11.317, 9.854], [7.574, 9.963, 11.239], [11.136, 5.345, 2.153], [11.744, 2.893, 6.491], [10.946, 3.797, 10.268], [7.756, 7.082, 6.209], [6.66, 0.317, 8.435], [6.114, 8.6, 5.486], [7.417, 10.434, 2.29], [8.93, 5.494, 2.837], [0.733, 2.463, 1.099], [11.003, 3.225, 1.297], [9.496, 3.63, 12.091], [2.488, 9.409, 0.578], [4.683, 7.578, 3.932], [8.243, 11.717, 9.822], [7.268, 6.572, 1.427], [12.294, 1.917, 4.461], [3.773, 2.814, 5.948], [1.166, 7.03, 9.781], [9.485, 9.324, 12.293], [6.016, 9.854, 0.623], [11.582, 6.356, 6.144], [2.508, 4.712, 6.584], [3.909, 3.907, 11.681], [9.991, 6.335, 9.286], [7.107, 4.362, 10.023], [10.497, 10.983, 4.032], [12.124, 8.673, 10.381], [6.949, 8.141, 10.03], [8.831, 1.864, 4.392], [9.929, 7.81, 5.504], [11.308, 10.587, 0.606], [12.129, 6.065, 8.329], [7.916, 0.105, 1.471], [3.035, 0.873, 6.976], [6.009, 3.223, 6.696], [0.754, 10.302, 11.673], [6.746, 6.254, 11.425], [4.122, 5.746, 7.835], [5.352, 2.762, 0.612], [1.785, 4.127, 12.407], [10.14, 4.514, 6.445], [6.844, 5.048, 5.51], [0.29, 5.384, 11.223], [2.674, 8.801, 6.884], [0.119, 12.059, 4.497], [10.581, 1.772, 2.948], [0.75, 5.246, 3.213], [3.713, 0.173, 3.22], [8.733, 4.101, 4.67], [12.086, 8.692, 1.867], [1.27, 6.2, 5.183], [9.143, 4.121, 8.692], [7.358, 2.799, 11.746], [11.787, 6.745, 0.473], [4.917, 9.04, 9.289], [0.771, 3.973, 7.957], [3.555, 2.437, 3.716], [1.211, 10.362, 7.814], [0.924, 12.281, 6.636], [1.673, 9.356, 2.739], [3.422, 7.306, 0.509], [11.497, 9.93, 8.547], [1.797, 1.099, 10.583], [1.617, 11.669, 2.773], [5.499, 3.315, 2.821], [4.426, 6.127, 11.246], [3.871, 2.281, 10.048], [10.362, 7.472, 11.288], [1.736, 0.494, 0.531], [8.929, 11.14, 5.775], [4.132, 10.961, 10.337], [8.444, 7.802, 8.295], [0.095, 2.269, 9.455], [3.439, 7.236, 9.402], [10.568, 11.885, 9.422], [9.711, 9.423, 7.164], [7.376, 0.519, 11.604], [2.472, 8.149, 4.645], [10.205, 12.157, 2.007], [1.4, 3.043, 3.227], [5.873, 5.562, 3.482], [11.479, 0.883, 7.74], [5.157, 3.871, 8.755], [5.368, 0.497, 10.335], [9.354, 0.884, 6.418], [10.387, 8.726, 3.431], [4.062, 0.734, 0.979], [6.874, 1.382, 3.29], [7.866, 2.137, 7.689], [5.297, 7.908, 1.69]]}}, "structure_relaxed_by_dft": {"cubic_cell_side_angstrom": 12.439, "positions_angstrom": {"H": [[9.282, 5.087, 12.251], [8.847, 6.724, 3.777], [3.504, 4.955, 2.273], [5.099, 6.477, 6.926], [2.815, 1.267, 8.417], [11.173, 12.42, 10.709]], "Si": [[5.031, 12.051, 6.858], [8.671, 8.581, 1.876], [2.307, 5.582, 1.608], [4.774, 9.718, 7.086], [4.156, 10.956, 0.183], [7.039, 10.526, 4.574], [5.6, 12.3, 4.6], [1.909, 11.284, 9.841], [7.589, 9.941, 11.229], [11.134, 5.35, 2.107], [11.753, 2.873, 6.463], [10.902, 3.731, 10.286], [7.765, 7.111, 6.209], [6.676, 0.337, 8.425], [6.125, 8.631, 5.514], [7.407, 10.441, 2.325], [8.979, 5.537, 2.892], [0.718, 2.445, 1.09], [10.993, 3.205, 1.298], [9.462, 3.599, 12.118], [2.489, 9.398, 0.562], [4.679, 7.63, 3.962], [8.246, 11.706, 9.812], [7.314, 6.562, 1.45], [12.303, 1.875, 4.455], [3.756, 2.824, 5.966], [1.148, 6.999, 9.789], [9.509, 9.324, 12.294], [6.045, 9.836, 0.638], [11.626, 6.383, 6.108], [2.492, 4.723, 6.592], [3.889, 3.888, 11.669], [9.974, 6.371, 9.24], [7.094, 4.355, 10.045], [10.508, 10.992, 4.007], [12.121, 8.652, 10.4], [6.944, 8.108, 10.045], [8.842, 1.883, 4.401], [9.946, 7.838, 5.521], [11.333, 10.594, 0.607], [12.125, 6.105, 8.291], [7.901, 0.101, 1.483], [3.021, 0.867, 6.977], [5.992, 3.277, 6.668], [0.766, 10.275, 11.653], [6.735, 6.236, 11.457], [4.1, 5.807, 7.827], [5.33, 2.766, 0.612], [1.76, 4.095, 12.373], [10.19, 4.518, 6.411], [6.843, 5.097, 5.477], [0.239, 5.347, 11.211], [2.693, 8.716, 6.911], [0.139, 12.022, 4.464], [10.58, 1.78, 2.957], [0.718, 5.218, 3.206], [3.749, 0.162, 3.232], [8.727, 4.116, 4.67], [12.096, 8.681, 1.858], [1.303, 6.2, 5.137], [9.145, 4.158, 8.712], [7.328, 2.792, 11.755], [11.776, 6.746, 0.448], [4.919, 9.025, 9.306], [0.72, 4.0, 7.945], [3.541, 2.431, 3.732], [1.253, 10.317, 7.811], [0.949, 12.21, 6.609], [1.684, 9.329, 2.73], [3.391, 7.278, 0.53], [11.535, 9.927, 8.567], [1.805, 1.062, 10.567], [1.657, 11.654, 2.743], [5.495, 3.314, 2.822], [4.421, 6.116, 11.278], [3.89, 2.298, 10.008], [10.329, 7.468, 11.272], [1.772, 0.506, 0.551], [8.995, 11.155, 5.783], [4.153, 10.957, 10.34], [8.434, 7.847, 8.296], [0.094, 2.264, 9.438], [3.427, 7.226, 9.452], [10.591, 11.875, 9.435], [9.736, 9.447, 7.19], [7.364, 0.512, 11.596], [2.467, 8.176, 4.644], [10.199, 12.177, 1.989], [1.388, 3.021, 3.219], [5.818, 5.587, 3.436], [11.525, 0.823, 7.722], [5.164, 3.917, 8.735], [5.37, 0.506, 10.304], [9.357, 0.921, 6.437], [10.395, 8.724, 3.428], [4.092, 0.708, 0.998], [6.884, 1.39, 3.314], [7.84, 2.184, 7.651], [5.27, 7.893, 1.718]]}}, "run_times": ["melt and quenches on learned NEPs in LAMMPS, and an anneal on PET-MAD-S 1.6, 6 runs (101 to 106 atoms): 3,317 to 3,671 s each on 4 vCPUs (AMD EPYC).", "r²SCAN+rVV10 relaxation in VASP, 6 runs (101 to 106 atoms): 135 to 856 s each on 16 vCPUs (AMD EPYC).", "a step, with no result, 4 runs: 34 to 114 s each on 16 vCPUs (AMD EPYC, Intel Xeon).", "r²SCAN+rVV10 elastic constants in VASP, 6 runs (101 to 106 atoms): 477 to 662 s each on 16 vCPUs (AMD EPYC, Intel Xeon).", "HSE06 levels in VASP, 4 runs (101 to 106 atoms): 58 to 277 s each on 16 vCPUs (AMD EPYC, Intel Xeon).", "r²SCAN optical spectrum in VASP, 4 runs (101 to 106 atoms): 197 to 329 s each on 16 vCPUs (AMD EPYC, Intel Xeon)."]}